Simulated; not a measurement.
{"material": "amorphous As₃₂Ge₁₈S₅₀", "nominal_atomic_percent": {"As": 32.0, "Ge": 18.0, "S": 50.0}, "how_its_cells_were_made": "A learned potential (a NEP) cooled 6 melts of about 100 atoms (starting temperature 1200 K) at 0.7 K/ps, under 0.3 GPa, and another, PET-MAD, annealed them. VASP, in r²SCAN+rVV10 without spin, then relaxed each glass's atoms and volume at 0 K. The melts were cooled under a load, which was chosen to bring six trial glasses near their measured densities. So fast a quench leaves more disorder than a real glass has, and the composition may really crystallise or unmix.", "cell": "Number 2 of 6. One cell's values scatter about the glass's.", "atoms_in_the_cell": {"As": 32, "Ge": 18, "S": 50}, "structure": {"method": "A learned potential's quench, last relaxed in r²SCAN+rVV10 by our DFT code.", "cubic_cell_side_angstrom": 13.891, "positions_angstrom": {"As": [[7.12, 10.03, 9.9], [9.97, 9.92, 12.04], [1.51, 10.17, 7.28], [1.11, 9.83, 10.9], [10.82, 7.66, 12.65], [5.54, 10.99, 6.42], [3.66, 8.87, 4.9], [10.14, 7.94, 6.48], [4.36, 10.58, 1.79], [6.09, 9.22, 11.97], [8.61, 7.04, 13.6], [1.48, 5.53, 12.17], [1.81, 0.29, 3.31], [1.97, 6.01, 6.29], [3.64, 7.35, 2.92], [1.29, 8.75, 5.49], [1.37, 6.25, 8.7], [12.27, 12.71, 0.68], [11.65, 13.5, 3.02], [4.24, 7.0, 6.46], [10.07, 10.01, 5.05], [12.58, 13.45, 7.21], [13.07, 13.13, 9.6], [12.25, 9.46, 4.0], [7.98, 9.45, 13.47], [2.71, 3.77, 7.18], [5.2, 0.15, 10.16], [5.15, 11.53, 12.4], [9.34, 9.04, 9.82], [8.65, 9.06, 3.23], [0.23, 3.13, 7.27], [9.02, 6.59, 3.3]], "Ge": [[11.03, 2.11, 1.25], [4.38, 1.73, 4.41], [8.59, 6.71, 10.05], [10.27, 0.62, 7.25], [7.08, 13.58, 5.86], [13.29, 11.62, 3.46], [11.05, 0.42, 10.42], [7.59, 3.26, 0.84], [8.72, 1.97, 12.27], [2.1, 8.37, 0.09], [6.37, 4.46, 3.23], [13.24, 3.21, 3.59], [13.07, 9.86, 7.89], [6.32, 8.36, 8.36], [2.24, 13.35, 10.73], [10.76, 9.52, 2.07], [0.44, 3.53, 0.37], [9.97, 3.42, 9.36]], "S": [[1.0, 11.91, 11.9], [0.05, 11.37, 1.31], [6.96, 9.21, 6.36], [3.72, 0.66, 11.85], [7.83, 2.76, 2.99], [9.35, 13.7, 9.1], [11.56, 4.04, 2.46], [6.23, 12.01, 4.51], [11.52, 11.41, 7.31], [3.0, 10.4, 13.88], [6.7, 12.88, 11.41], [7.16, 6.3, 8.38], [13.09, 1.03, 4.17], [2.97, 4.72, 9.2], [7.05, 6.18, 4.43], [11.7, 7.95, 0.81], [1.26, 3.5, 2.45], [12.89, 9.62, 10.13], [6.17, 4.94, 1.03], [13.31, 4.35, 5.5], [6.08, 1.68, 5.86], [3.24, 6.64, 13.22], [4.36, 3.96, 4.03], [0.7, 0.88, 9.92], [5.22, 8.45, 1.72], [10.45, 5.58, 9.53], [9.58, 3.64, 13.6], [1.57, 8.09, 2.23], [6.75, 12.48, 7.75], [10.01, 2.86, 7.2], [11.66, 2.57, 10.48], [10.56, 6.37, 4.89], [7.49, 6.09, 11.87], [9.25, 13.8, 5.38], [2.34, 1.35, 5.26], [0.3, 8.67, 12.67], [12.34, 7.9, 7.1], [8.03, 2.82, 10.34], [1.35, 12.18, 4.45], [3.72, 12.48, 9.29], [2.13, 3.45, 12.81], [4.18, 0.39, 2.71], [12.95, 1.87, 13.83], [6.91, 1.56, 13.48], [4.09, 8.27, 8.33], [5.83, 11.87, 0.66], [13.63, 5.55, 13.63], [9.98, 0.13, 12.39], [13.55, 4.74, 8.72], [10.32, 11.52, 1.14]]}}, "density": {"method": "The volume that VASP's r²SCAN+rVV10 gave after the learned potential's quench.", "known_error": "It was about 4% under the measured density in 32 chalcogenide glasses and films.", "g_per_cm3": 3.29}, "thermal_conductivity": {"method": "Calculated by the harmonic theory of Allen and Feldman, in r²SCAN+rVV10 without spin, by our plane-wave PAW DFT code. That relaxed the cell's atoms again at its volume, to 0.003 eV/Å, and found its force constants by perturbation theory, at 300 eV and Γ. They were interpolated to 4×4×4 wavevectors, with the long-ranged forces of the Born charges. A mode's diffusivity sums its couplings to the others by the heat flux, and we gave that sum's delta function a Gaussian's standard deviation of 0.58 meV, which is four spacings of the lower half of the modes. The modes have Bose–Einstein statistics, and the structure is frozen at every temperature. Anharmonicity, the long free paths of sound waves, any electrons' heat and a film's interfaces are left out.", "known_error": "It usually reads low, and it failed its check on changes. For about 35 chalcogenide glasses and films at room temperature, it gave a median of about 0.75 of the measured value, and 0.6 to 1.15 for eight in ten. Most bulk selenides read about 0.7, as did Ge₂Sb₂Te₅, the best-measured film, while one laboratory's films and two Te-rich glasses mostly read high. It followed the changes among bulk Ge–Ga–Se glasses, but among like tellurides it did worse than assuming none. Other temperatures are unchecked, and many such glasses soften or crystallise below 600 K.", "at_300_k_w_per_m_k": 0.181, "along_x_y_and_z_at_300_k_w_per_m_k": [0.174, 0.181, 0.188], "by_temperature_w_per_m_k": {"100 K": 0.149, "150 K": 0.165, "200 K": 0.174, "250 K": 0.178, "300 K": 0.181, "400 K": 0.184, "500 K": 0.186, "600 K": 0.187}}, "dielectric_response": {"method": "Perturbation theory in r²SCAN+rVV10 by our DFT code, on one shifted k-point, with the ions' part from the harmonic modes at Γ. One soft mode can dominate that part in a cell.", "known_error": "These weren't checked against measurements, and defect levels in a quenched cell's gap can inflate them. In 99 chalcogenide cells the electronic constant was a median 6% above that of a method in VASP, and the static one 9%.", "electronic_dielectric_constant": 6.21, "static_dielectric_constant": 8.46, "mean_born_charges_e": {"As": 0.81, "Ge": 2.54, "S": -1.43}}, "run_times": ["r²SCAN+rVV10 relaxation, perturbation theory with a field and Allen–Feldman sums in our DFT code (100 atoms): 714 s on 16 vCPUs (AMD EPYC)."]}